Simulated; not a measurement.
{"formula": "Zn3BeS4", "space_group": "R3m", "property": "Seebeck coefficient against doping and temperature", "of": {"carriers": "holes"}, "method": {"name": "Boltzmann equation at a constant relaxation time, on HSE06's bands with spin–orbit coupling, as our own script fitted them to its levels and r²SCAN's", "program": "The DFT code and BoltzTraP2 26.3.1", "known_error": "In our only tests with gaps over 1 eV in r²SCAN, on three oxides and TiCoSb, whose gaps reach 2.2 eV, it fell short of all 14 measured coefficients, typically by a third."}, "notes": ["BoltzTraP2 interpolated the bands from 164 k-points that symmetry leaves distinct, and misses further points near the edges by about 2 meV.", "Each mass is that of one parabolic band with as many holes and the same conductivity or Seebeck coefficient.", "The values without an axis are for grains of all orientations side by side.", "While one sign of carrier conducts, the coefficient depends on how the relaxation time changes with energy, and not on its length. The second set of values has scattering in proportion to the density of states, which in doped crystals missed measurements by more, nearly always falling short, and sometimes had the wrong sign.", "Doping only moves the Fermi level in the static crystal's bands, which is crude at 10²¹ per cm³. Phonon drag and polarons are left out, and whether the crystal can be so doped or so heated isn't calculated.", "The remaining notes are on the crystal's structure and ground state.", "The gap in r²SCAN is typically 20 to 30% too narrow, by our tests."], "caution": "Some of these results are doubtful; see the notes after them.", "structure": {"cell": {"a": 3.722, "c": 36.596}, "sites": [["Zn", "3a", 0, 0, 0], ["Zn", "3a", 0, 0, 0.247], ["Zn", "3a", 0, 0, 0.494], ["Be", "3a", 0, 0, 0.7466], ["S", "3a", 0, 0, 0.1837], ["S", "3a", 0, 0, 0.4303], ["S", "3a", 0, 0, 0.6895], ["S", "3a", 0, 0, 0.9367]], "relaxed_in": "r²SCAN", "starting_structure": "a calculated one from the Materials Project"}, "values": {"net_doping_per_cm3": [1e+18, 1e+19, 1e+20, 1e+21], "seebeck_coefficient_microvolt_per_K": {"300 K": [528, 334, 158, 51], "600 K": [630, 433, 242, 99], "900 K": [694, 496, 303, 140]}, "seebeck_coefficient_with_scattering_by_density_of_states_microvolt_per_K": {"300 K": [423, 236, 98, 27], "600 K": [552, 356, 176, 55], "900 K": [620, 423, 233, 84]}, "seebeck_coefficient_by_axis_microvolt_per_K": {"a": {"300 K": [530, 336, 160, 46], "600 K": [630, 432, 240, 94], "900 K": [691, 493, 299, 135]}, "c": {"300 K": [515, 321, 142, 90], "600 K": [636, 439, 254, 134], "900 K": [722, 524, 333, 170]}}, "conductivity_over_relaxation_time_1e18_per_ohm_m_s": {"300 K": [0.035, 0.35, 3.2, 23], "600 K": [0.029, 0.29, 2.8, 23], "900 K": [0.026, 0.26, 2.6, 23]}, "conductivity_over_relaxation_time_by_axis_1e18_per_ohm_m_s": {"a": {"300 K": [0.047, 0.46, 4.4, 30], "600 K": [0.039, 0.39, 3.8, 30], "900 K": [0.035, 0.35, 3.4, 30]}, "c": {"300 K": [0.012, 0.12, 1.0, 7.9], "600 K": [0.0092, 0.092, 0.88, 9.0], "900 K": [0.009, 0.09, 0.89, 9.6]}}, "fermi_level_below_the_valence_band_top_eV": {"300 K": [-0.08, -0.02, 0.05, 0.23], "600 K": [-0.24, -0.12, 0.01, 0.22], "900 K": [-0.42, -0.24, -0.05, 0.19]}, "conductivity_mass_in_electron_masses": {"300 K": [0.81, 0.82, 0.87, 1.2], "600 K": [0.96, 0.97, 1.0, 1.2], "900 K": [1.1, 1.1, 1.1, 1.2]}, "seebeck_mass_in_electron_masses": {"300 K": [1.3, 1.3, 1.4, 1.7], "600 K": [1.4, 1.4, 1.5, 1.8], "900 K": [1.6, 1.6, 1.6, 1.8]}, "highest_power_factor_over_relaxation_time_1e10_W_per_m_K2_s": {"300 K": 8.1, "600 K": 23, "900 K": 45}, "doping_at_that_power_factor_per_cm3": {"300 K": 1e+20, "600 K": 1e+21, "900 K": 1e+21}, "seebeck_coefficient_at_that_power_factor_microvolt_per_K": {"300 K": 148, "600 K": 99, "900 K": 140}, "with_a_coefficient_of_at_least_100_microvolt_per_K": {"highest_power_factor_over_relaxation_time_1e10_W_per_m_K2_s": {"600 K": 22}, "doping_at_that_power_factor_per_cm3": {"600 K": 1e+21}, "seebeck_coefficient_at_that_power_factor_microvolt_per_K": {"600 K": 100}}, "gap_of_these_bands_eV": 3.8}, "ground_state": {"method": "r²SCAN", "program": "dft", "energy_above_hull_meV_per_atom": 37, "magnetic_order": "none"}, "notes_on_the_results": {"notes": ["The bands are r²SCAN's, corrected by a fit to HSE06's own levels at 49 k-points. Near the edges the fit misses a point that is left out of it by about 2 meV, on average.", "The bands have a gap of 3.80 eV, against a gap of 3.15 eV in r²SCAN with spin–orbit coupling.", "Within 0.3 eV of their top, the valence bands have maxima at Γ (one valley), at Γ (one valley, 0.04 eV lower) and at the zone-boundary point k = (0, 0, 1.5) (one valley, 0.27 eV lower). Here k is in the reciprocal axes of the conventional cell. Valleys with a barrier of under 15 meV between them count as one.", "The highest power factor is sought among the dopings of 10¹⁷ to 10²¹ per cm³ that give the coefficient the carriers' own sign, and leave the Fermi level within 0.5 eV of the gap. At 600 and 900 K it is still rising at one of those limits. At 600 K its coefficient is under 100 μV/K in size, so the carriers' own conduction of heat would leave a poor thermoelectric."]}, "run_times": {"this_property": ["r²SCAN+SOC single point with band energies, 5 runs (8 atoms, 100 k-points): from 7 s (bands at 16 k-points) to 19 s (bands at 87 k-points) on 16 vCPUs (AMD EPYC), summing to 54 s.", "r²SCAN+SOC single point with band energies (8 atoms, 100 k-points, bands at 8 k-points): 14 s on 4 vCPUs (AMD EPYC).", "Gaussian-process model of a hybrid's correction to the bands, 3 runs: 1 to 2 s each on 4 vCPUs (AMD EPYC), summing to 5 s.", "HSE06+SOC single point with band energies, 2 runs (8 atoms, 49 k-points, light settings): 99 s (bands at 18 k-points) and 1.9 min (bands at 23 k-points) on 16 vCPUs (AMD EPYC).", "BoltzTraP2, band interpolation and Boltzmann transport (8 atoms, 20 bands, 164 irreducible k-points): 7 s on 4 vCPUs (AMD EPYC).", "BoltzTraP2, band interpolation and search for valleys (8 atoms, 20 bands, 164 irreducible k-points): 6 s on 4 vCPUs (AMD EPYC).", "Together these used 74 vCPU-minutes."]}}